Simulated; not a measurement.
{"formula": "Y3TiNi8", "space_group": "R3m", "property": "optical response and colour of a metal", "method": {"name": "r²SCAN", "program": "dft", "known_error": "In our tests on 21 metals, its reflectance near 633 nm missed the measured one by 4 percentage points in the median, but by 19 to 28 in copper, TiN and AuAl₂, and in an earlier test by 38 in VN."}, "notes": ["The spectrum is that of independent particles, without local fields or spin–orbit coupling. The free electrons' damping isn't calculated, but taken as 0.1 eV. The transitions between bands are smeared by 0.1 eV, and their lifetimes, which would smooth peaks and dips, are left out.", "A reflectance is a flat surface's at normal incidence, and the colour is that of its mirror reflection in daylight. They and ε are means over polarisations. The film is free-standing and has that mean ε, and the sunlight is AM1.5G. The sphere is far smaller than the wavelength, and a value for a range is a mean over photon energy.", "The lowest plasmon is taken as the first energy at which ε₁ rises through zero with an ε₂ under 2, or under 5 if that zero is sharp. The strongest peak of energy loss can lie far higher. Over 8 eV ε₁ often grazes zero, so the plasmon can be many eV wide, and another zero could have counted. Its energy hasn't been tested against measurement."], "structure": {"cell": {"a": 4.956, "c": 24.315}, "sites": [["Y", "3a", 0, 0, 0], ["Y", "3a", 0, 0, 0.1271], ["Y", "3a", 0, 0, 0.5082], ["Ti", "3a", 0, 0, 0.6312], ["Ni", "3a", 0, 0, 0.3152], ["Ni", "3a", 0, 0, 0.8152], ["Ni", "9b", 0.1664, 0.8336, 0.9015], ["Ni", "9b", 0.1684, 0.8316, 0.396]], "relaxed_in": "r²SCAN", "starting_structure": "a guess, made by putting other elements into a known structure and scaling its cell"}, "values": {"unscreened_plasma_energy_of_free_electrons_eV": 2.45, "least_unscreened_plasma_energy_over_polarisations_eV": 2.16, "polarisation_of_plasmon_and_onset": "across c", "lowest_plasmon_eV": 9.68, "interband_onset_eV": null, "reflectance_percent": {"450 nm": 55, "550 nm": 61, "633 nm": 66, "650 nm": 67}, "permittivity_at_633_nm": {"ε1": -11, "ε2": 23}, "interband_ε2": {"0.5 eV": 86, "0.75 eV": 76, "1 eV": 55, "1.25 eV": 43, "1.5 eV": 38, "2 eV": 22, "3 eV": 14, "5 eV": 7.0}, "plasmonic_quality_−ε1/ε2_at_633_nm": 0.46, "colour_CIELAB": {"L*": 83, "a*": 2, "b*": 6, "C*": 6}, "sunlight_absorbed_by_an_opaque_piece_percent": 35, "daylight_through_a_10_nm_film_percent": 22, "width_of_hyperbolic_range_eV": 0.0, "absorption_of_a_small_sphere_in_water_um2_per_um3": {"400 to 700 nm": 15, "700 to 1350 nm": 3.5}, "mean_interband_ε2_from_800_to_2500_nm": 59}, "ground_state": {"method": "r²SCAN", "program": "dft", "energy_above_hull_meV_per_atom": 81, "magnetic_order": "none"}, "notes_on_the_results": {"notes": ["The free electrons' plasma energy is 2.45 eV (2.6 across c and 2.2 along c). The plasmon is given for light polarised across c, where the crystal conducts best. That polarisation's ε₁ first rises through zero at 0.37 eV, but with an ε₂ of 101 that is too damped to count as a plasmon. The lowest zero that is sharp, or has little loss, is the plasmon at 9.68 eV.", "For light polarised across c, the ε₂ of the transitions between bands is already over 1 at 0.3 eV, the lowest energy that is looked at, so no onset is given. A clear window, in which it stays under 1 just above the plasmon, is looked for only where the plasmon lies under 5 eV.", "The absorption of a small sphere of it in water has no strong, clear peak between 0.5 and 5 eV, but rises to 76 μm² per μm³ by 5 eV. The sphere's plasmon needs ε₁ near −3.5 and a small ε₂.", "From 0.71 eV to 0.81 eV, ε₁ is negative for one polarisation and positive for another, and that is the widest of several such stretches. But to count as hyperbolic it has to be larger in size than ε₂ in both, and no such range is 0.05 eV wide. Within that stretch it comes nearest at 0.74 eV, where ε is −2.9 + 78i across c and 2.6 + 79i along c."]}, "run_times": {"this_property": ["r²SCAN single point with independent-particle optics (12 atoms, 392 k-points, 210 bands, k·p interpolation between the k-points): 4.2 min on 4 vCPUs (Intel Xeon)."]}}